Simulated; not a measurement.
{"formula": "CsPb3Cl7", "space_group": "C2/m", "property": "refractive index and optical absorption", "method": {"name": "r²SCAN with spin–orbit coupling, by independent particles, with the shift that would give HSE06's gap without the coupling, and without excitons, local fields or phonons", "program": "dft", "known_error": "In our tests it missed 15 measured gaps of compounds of Tl, Pb or Bi by 0.4 eV on average, mostly too low, and eight refractive indices were 4% too high."}, "notes": ["Each transition is smeared by 0.1 eV, which limits how well an onset is placed.", "In our tests on five halides of Tl or Pb, HSE06's gap with the coupling was 0.4 to 1.0 eV narrower than the measured one.", "The remaining notes are on the crystal's structure and ground state.", "Without spin–orbit coupling, the gap in r²SCAN+rVV10 of a halide of Tl or Pb is typically about 10% too narrow.", "With spin–orbit coupling a gap in r²SCAN+rVV10 is usually too narrow, so it needn't be nearer the real one than the gap without."], "values": {"refractive_index_at_long_wavelengths": 2.08, "electronic_permittivity": 4.32, "refractive_index_at_589_nm": 2.18, "refractive_index_at_589_nm_by_polarisation": {"at 37° from a": 2.13, "at 51° from c": 2.15, "along b": 2.26}, "birefringence_at_long_wavelengths": 0.096, "birefringence_at_589_nm": 0.13, "abbe_number": 14, "onset_of_direct_absorption_at_1_per_μm_eV": 3.59, "onset_above_band_gap_eV": 0.12, "onset_of_direct_absorption_at_10_per_μm_eV": 3.72, "direct_absorption_at_589_nm_per_μm": 0, "efficiency_of_an_ideal_solar_cell_0.5_μm_thick_by_direct_absorption_percent": 0.9}, "structure": {"cell": {"a": 8.958, "b": 10.539, "c": 7.189, "beta": 104.72}, "sites": [["Cs", "2a", 0, 0, 0], ["Pb", "2b", 0, 0.5, 0], ["Pb", "4h", 0, 0.2705, 0.5], ["Cl", "2c", 0, 0, 0.5], ["Cl", "4i", 0.3496, 0, 0.3043], ["Cl", "8j", 0.185, 0.2981, 0.2206]], "relaxed_in": "r²SCAN+rVV10", "starting_structure": "a calculated one from the Alexandria database"}, "ground_state": {"method": "r²SCAN+rVV10", "program": "dft", "energy_above_hull_meV_per_atom": 54, "magnetic_order": "none"}, "notes_on_the_results": {"notes": ["Every transition is moved up by 0.52 eV, which without the coupling would make the least direct gap 4.19 eV, as in HSE06. The coupling narrows r²SCAN's least direct gap by 0.61 eV, to 3.06 eV, which the shift makes 3.58 eV. It narrows r²SCAN's band gap by 0.52 eV, and the same change turns the 3.99 eV in HSE06 into 3.47 eV.", "The polarisations' onsets lie close together: their spread, from where one reaches 1 per μm to where all do, is 0.07 eV.", "Up to 11 eV, the mean ε₂, smoothed by 0.1 eV, has peaks of 3.3 at 3.9 eV and 6.1 at 5.7 eV.", "Without the coupling, by the same functional and shift, absorption would reach 1 per μm at 4.19 eV, which is 0.20 eV above its band gap of 3.99 eV; the spread between polarisations would be 0.14 eV; the index at 589 nm would be 2.10; the Abbe number would be 19.5; a film's efficiency would be 0.0%."]}, "run_times": {"this_property": ["r²SCAN single point, 2 runs (11 atoms): 5 s (36 k-points) and 13 s (147 k-points) on 4 vCPUs (AMD EPYC).", "r²SCAN single point with band energies, 2 runs (11 atoms, 36 k-points): 5 s (bands at 73 k-points) and 7 s (bands at 59 k-points) on 16 vCPUs.", "r²SCAN single point with band energies (11 atoms, 36 k-points, bands at 41 k-points): 9 s on 4 vCPUs (AMD EPYC).", "HSE06 single point with band energies (11 atoms, 18 k-points, bands at 8 k-points): 15 s on 16 vCPUs (Intel Xeon).", "r²SCAN+SOC single point with band energies (11 atoms, 36 k-points, with a search for the band edges over many further k-points): 37 s on 16 vCPUs (Intel Xeon).", "r²SCAN+SOC single point with independent-particle optics (11 atoms, 45 k-points, 1,215-point k-mesh for the optics, 216 bands): 15 min on 16 vCPUs (Intel Xeon).", "r²SCAN single point with independent-particle optics (11 atoms, 45 k-points, 1,215-point k-mesh for the optics, 108 bands): 75 s on 16 vCPUs (Intel Xeon).", "r²SCAN single point with independent-particle optics (11 atoms, 60 k-points, 108 bands, k·p interpolation between the k-points): 42 s on 4 vCPUs (AMD EPYC).", "Together these used 4.7 vCPU-hours."]}}